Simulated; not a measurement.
{"formula": "Y3Pt4Ga4", "space_group": "Immm", "property": "Bader charges", "method": {"name": "r²SCAN, with Bader's analysis of the density", "program": "our DFT code", "known_error": "In our tests on over 100 crystals, our DFT code's and VASP's mean charges of an element differed by 0.01 e in the median, and by about 0.3 e at most, in perchlorates, where our DFT code's match a calculation with all the electrons."}, "notes": ["Sites are numbered by element in the order of the structure's list, and are given only where an element's atoms differ by 0.05 e or more.", "A Bader charge is not an oxidation state: in a salt it's usually smaller, and in an alloy it also counts how the atoms share the space.", "Our own script averages the atoms' charges, and gives any maximum of the density on a bond between two like atoms of a non-metal or metalloid to those atoms.", "Electrons between the atoms, as in an electride, count as an atom's unless the density has a maximum there.", "The values leave out spin–orbit coupling."], "values": {"mean_charges_e": {"Y": 1.79, "Pt": -1.65, "Ga": 0.3}, "charges_of_unlike_sites_e": {"Y1": 1.84, "Y2": 1.77}, "mean_basin_volumes_Å3": {"Y": 14.8, "Pt": 26.1, "Ga": 14.8}}, "structure": {"cell": {"a": 4.109, "b": 7.122, "c": 14.211}, "sites": [["Y", "2a", 0, 0, 0], ["Y", "4j", 0.5, 0, 0.3758], ["Pt", "4h", 0, 0.2009, 0.5], ["Pt", "4i", 0, 0, 0.2152], ["Ga", "8l", 0, 0.3009, 0.3269]], "relaxed_in": "r²SCAN", "starting_structure": "a calculated one from the Alexandria database"}, "ground_state": {"method": "r²SCAN", "program": "our DFT code", "energy_above_hull_meV_per_atom": 20, "magnetic_order": "none"}, "run_times": {"this_property": ["Our DFT code, r²SCAN single point with Bader charges (11 atoms, 432 k-points): 40 s on 4 vCPUs (AMD EPYC)."]}}